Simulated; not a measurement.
{"formula": "LaTe3", "space_group": "Cmcm", "property": "relaxed structure and ground state", "method": {"name": "r²SCAN+rVV10", "program": "dft", "spin_orbit_shift_from": {"band gap": "r²SCAN+rVV10+SOC", "formation energy": "r²SCAN+rVV10+SOC"}, "in_general": "The crystal is relaxed with density functional theory in a plane-wave PAW code, using r²SCAN+rVV10, with spin. That is r²SCAN, a meta-GGA functional, with the nonlocal rVV10 term for dispersion forces. DFT starts from a learned potential's guess (PET-MAD or PET-OMat) where that lies near the starting structure, and from the starting structure too where the guess goes far. A few collinear magnetic orders are tried wherever a moment survives, and the relaxation keeps the starting symmetry unless such an order lowers it. All this is at 0 K, for perfectly ordered crystals, without zero-point energy, spin–orbit coupling or a Hubbard U."}, "values": {"volume_Å3_per_atom": 32.33, "density_g_per_cm3": 6.7, "formation_energy_eV_per_atom": -1.253, "cohesive_energy_eV_per_atom": 4.19, "band_gap_eV": 0.0, "formation_energy_with_spin_orbit_eV_per_atom": -1.251, "band_gap_with_spin_orbit_eV": 0.0, "magnetic_order": "none"}, "structure": {"cell": {"a": 4.432, "b": 26.629, "c": 4.384}, "sites": [["La", "4c", 0, 0.1693, 0.25], ["Te", "4c", 0, 0.2956, 0.25], ["Te", "4c", 0, 0.5709, 0.25], ["Te", "4c", 0, 0.9295, 0.25]], "relaxed_in": "r²SCAN+rVV10", "starting_structure": "a calculated one from the Materials Project", "before_relaxation": {"space_group": "Cmcm", "cell": {"a": 4.428, "b": 27.172, "c": 4.431}, "sites": [["La", "4c", 0, 0.1705, 0.25], ["Te", "4c", 0, 0.295, 0.25], ["Te", "4c", 0, 0.5734, 0.25], ["Te", "4c", 0, 0.9265, 0.25]]}}, "notes_on_the_results": {"notes": ["Relaxed LaTe₃: space group Cmcm, 8 atoms in the primitive cell, 32.33 Å³ per atom, 6.70 g/cm³", "Neighbours: La has 9 Te (4 at 3.25, 1 at 3.36 and 4 at 3.43 Å). Te1 has 5 La (4 at 3.25 and 1 at 3.36 Å). Te2 has 4 Te at 3.12 Å and 2 La at 3.43 Å. Te3 has 4 Te at 3.12 Å and 2 La at 3.43 Å.", "The strongest bonds, judged by their lengths, form layers, and the shortest contact between those is Te–Te at 4.35 Å.", "Formation energy: −1.253 eV per atom, from double hcp La (space group P6_3/mmc) and trigonal Te (space group P3_121).", "Magnetism: no moments. No lower state came from starting with parallel spins.", "Band gap (r²SCAN+rVV10): none, so it is a metal. The density of states at the Fermi level, averaged over about 0.1 eV, is 0.20 per eV per atom.", "In r²SCAN+rVV10 it is a metal with spin–orbit coupling and without it. The coupling hardly changes the density of states at the Fermi level.", "In r²SCAN+rVV10 the coupling raises the formation energy by 0.002 eV per atom, to −1.251."]}, "run_times": {"this_calculation": ["r²SCAN+rVV10 single point, 4 runs (8 atoms): from 11 s (120 k-points, light settings) to 17 s (120 k-points, spin-polarised, light settings) on 4 vCPUs (Intel Xeon), summing to 57 s.", "r²SCAN+rVV10 relaxation, 2 runs (8 atoms, 7 steps): 16 s (144 k-points) and 30 s (495 k-points) on 16 vCPUs.", "r²SCAN+rVV10 single point with band energies (8 atoms, 243 k-points, bands at 182 k-points): 12 s on 16 vCPUs (AMD EPYC).", "r²SCAN+rVV10 single point with density of states (8 atoms, 100 k-points, 800-point k-mesh for the density of states): 9 s on 16 vCPUs (AMD EPYC).", "r²SCAN+rVV10+SOC single point with density of states (8 atoms, 100 k-points, 800-point k-mesh for the density of states): 18 s on 16 vCPUs (AMD EPYC).", "Together these used 26 vCPU-minutes."]}}